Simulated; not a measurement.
{"formula": "Ga2(SeO4)3", "space_group": "R-3", "property": "elastic stiffness", "method": {"name": "r²SCAN, from the stresses under strains of about 1% with the atoms relaxed, at 0 K", "program": "dft", "known_error": "In our tests of r²SCAN on semiconductors and insulators without moments, the bulk modulus was typically 6% from the measured one (167 crystals), and the shear modulus 4%, mostly too high (57)."}, "notes": ["The constants are the independent ones, in Voigt's notation, with x along a and y in the plane of a and b.", "The first three moduli are a polycrystal's, as Hill's means of Reuss's and Voigt's bounds, and they give the sound speeds and the Debye temperature. The hydrostatic bulk modulus is a single crystal's, in the limit of zero pressure. The minimum conductivity is Cahill's estimate of what vibrations alone would carry in the same solid fully disordered, at high temperature, and isn't the crystal's.", "An elastically stable crystal can still have unstable vibrations.", "The remaining notes are on the crystal's structure and ground state.", "The gap in r²SCAN is typically 20 to 30% too narrow, by our tests."], "structure": {"cell": {"a": 8.386, "c": 22.788}, "sites": [["Ga", "6c", 0, 0, 0.1428], ["Ga", "6c", 0, 0, 0.3496], ["Se", "18f", 0.0022, 0.2894, 0.7489], ["O", "18f", 0.0151, 0.8088, 0.1874], ["O", "18f", 0.045, 0.1994, 0.0879], ["O", "18f", 0.0965, 0.221, 0.3985], ["O", "18f", 0.0994, 0.2216, 0.6995]], "relaxed_in": "r²SCAN", "starting_structure": "a calculated one from the Materials Cloud three-dimensional crystals database, as copied in the data set Massive Atomic Diversity"}, "values": {"bulk_modulus_GPa": 58.1, "shear_modulus_GPa": 33.9, "young_modulus_GPa": 85.1, "poisson_ratio": 0.26, "elastically_stable": true, "elastic_constants_GPa": {"C11": 105, "C12": 27.6, "C13": 41.6, "C33": 90.6, "C44": 35.2, "C14": -2.7, "C15": 2.6}, "density_g_per_cm3": 4.08, "hydrostatic_bulk_modulus_GPa": 58.1, "bulk_modulus_bounds_GPa": [58.1, 58.1], "shear_modulus_bounds_GPa": [33.2, 34.5], "universal_anisotropy_index": 0.19, "bulk_over_shear_modulus": 1.71, "young_moduli_along_x_y_z_GPa": [84.8, 84.8, 64.5], "linear_compressibilities_along_x_y_z_per_TPa": [5.72, 5.72, 5.79], "longitudinal_sound_speed_km_per_s": 5.03, "transverse_sound_speed_km_per_s": 2.88, "mean_sound_speed_km_per_s": 3.2, "debye_temperature_K": 399, "minimum_lattice_thermal_conductivity_W_per_m_K": 1.1}, "measured": ["Measured: density 4.1 g/cm³ (rhombohedral, powder).", "Measured: density 4.13 g/cm³ (rhombohedral, powder, X-ray density)."], "ground_state": {"method": "r²SCAN", "program": "dft", "energy_above_hull_meV_per_atom": 0, "magnetic_order": "none"}, "run_times": {"this_property": ["r²SCAN relaxation in a fixed cell for the elastic constants, 5 runs (34 atoms, 50 k-points): from 13 s (4 steps) to 47 s (5 steps) on 16 vCPUs (AMD EPYC), summing to 3.1 min."]}}